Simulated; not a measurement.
{"formula": "Ni2S", "space_group": "C2/c", "property": "band gap", "method": {"name": "HSE06, without phonons or spin–orbit coupling", "program": "dft", "known_error": "In our tests HSE06 closed several narrow gaps, of up to 0.3 eV, and an optical one of 0.75 eV. A zero can also be false where the real crystal has a lower symmetry."}, "notes": ["The calculation keeps the crystal's symmetry, so it could miss a gap that needs orbitals or charges to order, or atoms to pair."], "caution": "The crystal's structure or ground state is in some doubt; see the notes after the results.", "structure": {"cell": {"a": 6.931, "b": 4.003, "c": 5.861, "beta": 112.05}, "sites": [["Ni", "8f", 0.1949, 0.0131, 0.0998], ["S", "4e", 0, 0.7355, 0.25]], "relaxed_in": "r²SCAN", "starting_structure": "a calculated one from the Alexandria database"}, "values": {"band_gap_eV": 0.0}, "ground_state": {"method": "r²SCAN", "program": "dft", "energy_above_hull_meV_per_atom": 79, "band_gap_eV": 0.0, "magnetic_order": "none"}, "notes_on_the_results": {"notes": ["The remaining notes are on the crystal's structure and ground state.", "Another structure of this formula, one from Alexandria in space group Cmc2_1, lies 8 meV per atom below the crystal."]}, "run_times": {"this_property": ["HSE06 single point with band energies (6 atoms, 196 k-points, bands at 9 k-points): 14 s on 16 vCPUs (AMD EPYC).", "HSE06 single point (6 atoms, 196 k-points): 9 s on 16 vCPUs (AMD EPYC).", "Together these used 6.1 vCPU-minutes."]}}